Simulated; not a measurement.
{"formula": "Pr2PtO4", "space_group": "Cmce", "property": "band gap", "method": {"name": "HSE06, without phonons or spin–orbit coupling, but for the values that name the coupling", "program": "our DFT code", "known_error": "We have no test on such crystals, and in our tests on nine compounds of Pd, Pt or Ir without moments, none an oxide, fluoride or chloride, HSE06 missed the measured gap by 0.3 eV on average, either way."}, "notes": ["HSE06's band edges were sought on its k-mesh, at points where the ground state's bands lie at or near their edges, and where its own levels pointed to a narrower gap. So a place that symmetry doesn't fix is usually taken from those bands, and is only rough.", "Real 4f levels can lie within the gap, and absorb light below it.", "Coordinates of k are in the reciprocal axes of the conventional cell.", "The remaining notes are on the crystal's structure and ground state.", "Pr is calculated as trivalent, with its 4f electrons held in the core, so their moment and levels are left out. Its PAW file is pslibrary's, regenerated with an added f projector that was set by agreement with VASP.", "Pr's filled 4f level can really lie above the anions' bands, and narrow the gap greatly. Pr₂O₃'s measured optical gap is 3.9 eV (quoted by Boust et al., arXiv:2110.00400), while in our test HSE06 gave 5.3 with Pr's 4f shell frozen.", "The ground state's values with spin–orbit coupling are our DFT code's without it, plus the changes that VASP finds in r²SCAN, since our DFT code can't add it with our PAW files that hold 4f electrons in the core."], "caution": "The crystal's structure or ground state is in some doubt; see the notes after the results.", "structure": {"cell": {"a": 12.948, "b": 5.692, "c": 5.688}, "sites": [["Pr", "8d", 0.3445, 0, 0], ["Pt", "4a", 0, 0, 0], ["O", "8e", 0.25, 0.2413, 0.25], ["O", "8f", 0, 0.1901, 0.69]], "relaxed_in": "r²SCAN", "starting_structure": "a calculated one from the Alexandria database"}, "values": {"band_gap_eV": 2.02, "gap_type": "indirect, but nearly direct", "valence_top_at": "near k = (0.98, 0.38, 0.39)", "conduction_bottom_at": "zone-boundary point k = (1, 0, 0)", "least_direct_gap_eV": 2.03, "least_direct_gap_at": "Γ", "band_gap_with_spin_orbit_eV": 1.88, "least_direct_gap_with_spin_orbit_eV": 1.89}, "ground_state": {"method": "r²SCAN", "program": "our DFT code", "energy_above_hull_meV_per_atom": 11, "band_gap_eV": 0.88, "band_gap_with_spin_orbit_eV": 0.74, "magnetic_order_without_4f_moments": "none"}, "notes_on_the_results": {"notes": ["The gap with spin–orbit coupling is HSE06's, less the 0.14 eV that the coupling takes from the gap in VASP's r²SCAN on this structure. That is only an estimate, and may be too wide, since VASP's band edges weren't searched for. The least direct gap with it is estimated in the same way. The coupling can't be added in our DFT code, since our PAW files with 4f electrons in the core are only scalar-relativistic.", "The remaining notes are on the crystal's structure and ground state.", "The ground state's band edges weren't searched for again with spin–orbit coupling, so its gap with that may be too wide."]}, "run_times": {"this_property": ["Our DFT code, HSE06 single point with band energies (14 atoms, 90 k-points, bands at 3 k-points): 2.9 min on 16 vCPUs (Intel Xeon)."]}}